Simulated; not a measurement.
{"formula": "La3Nb2P2N4", "space_group": "I4/mmm", "property": "Bader charges", "method": {"name": "r²SCAN, with Bader's analysis of the density", "program": "our DFT code", "known_error": "In our tests on over 100 crystals, our DFT code's and VASP's mean charges of an element differed by 0.01 e in the median, and by about 0.3 e at most, in perchlorates, where our DFT code's match a calculation with all the electrons."}, "notes": ["Sites are numbered by element in the order of the structure's list, and are given only where an element's atoms differ by 0.05 e or more.", "A Bader charge is not an oxidation state: in a salt it's usually smaller, and in an alloy it also counts how the atoms share the space.", "Our own script averages the atoms' charges, and gives any maximum of the density on a bond between two like atoms of a non-metal or metalloid to those atoms.", "Electrons between the atoms, as in an electride, count as an atom's unless the density has a maximum there."], "values": {"mean_charges_e": {"La": 1.81, "Nb": 1.97, "P": -1.38, "N": -1.65}, "charges_of_unlike_sites_e": {"La1": 1.89, "La2": 1.77}, "mean_basin_volumes_Å3": {"La": 19.3, "Nb": 12.6, "P": 26.9, "N": 13.6}}, "structure": {"cell": {"a": 4.15, "c": 22.219}, "sites": [["La", "2a", 0, 0, 0], ["La", "4e", 0, 0, 0.1645], ["Nb", "4e", 0, 0, 0.4122], ["P", "4e", 0, 0, 0.3034], ["N", "8g", 0, 0.5, 0.0761]], "relaxed_in": "r²SCAN", "starting_structure": "a calculated one from the Alexandria database"}, "ground_state": {"method": "r²SCAN", "program": "our DFT code", "energy_above_hull_meV_per_atom": 81, "magnetic_order": "none"}, "run_times": {"this_property": ["Our DFT code, r²SCAN single point with Bader charges (11 atoms, 576 k-points): 12 s on 4 vCPUs (AMD EPYC)."]}}